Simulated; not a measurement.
{"formula": "Rb2ThI5Cl", "space_group": "I4mm", "property": "band gap", "method": {"name": "HSE06, without phonons or spin–orbit coupling, but for the values that name the coupling", "program": "dft", "known_error": "In our tests on 150 semiconductors to which it gave 1 to 4 eV, HSE06 missed the measured gap by 0.3 eV on average, and was up to about 1 eV too narrow in ionic ones."}, "notes": ["The change that spin–orbit coupling makes to the gap is from HSE06 made self-consistent with it.", "In our tests on 16 gaps under 4 eV, HSE06 with the coupling was 0.2 eV narrower than measured on average, and it can be 1 eV narrower in an ionic crystal."], "structure": {"cell": {"a": 8.458, "c": 11.13}, "sites": [["Rb", "4b", 0, 0.5, 0], ["Th", "2a", 0, 0, 0.2438], ["I", "2a", 0, 0, 0.5161], ["I", "8c", 0.2435, 0.2435, 0.7549], ["Cl", "2a", 0, 0, 0.0073]], "relaxed_in": "r²SCAN+rVV10", "starting_structure": "a calculated one from the Alexandria database"}, "values": {"band_gap_eV": 3.71, "gap_type": "direct", "valence_top_at": "Γ", "conduction_bottom_at": "Γ", "least_direct_gap_eV": 3.71, "band_gap_with_spin_orbit_eV": 3.46, "least_direct_gap_with_spin_orbit_eV": 3.46}, "ground_state": {"method": "r²SCAN+rVV10", "program": "dft", "energy_above_hull_meV_per_atom": 42, "band_gap_eV": 3.3, "band_gap_with_spin_orbit_eV": 3.06, "magnetic_order": "none"}, "run_times": {"this_property": ["HSE06 single point with band energies (9 atoms, 16 k-points, bands at 2 k-points): 23 s on 16 vCPUs (Intel Xeon).", "HSE06 single point (9 atoms, 2×2×2 k-mesh): 8 s on 16 vCPUs (Intel Xeon).", "HSE06+SOC single point (9 atoms, 2×2×2 k-mesh): 44 s on 16 vCPUs (Intel Xeon).", "Together these used 20 vCPU-minutes."]}}